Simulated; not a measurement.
{"what": "The least recoil energy that knocks Ga off a surface, as in sputtering and in the ion step of plasma atomic layer etching", "surface": "bare In₀.₅Ga₀.₅As(110)", "kick": "It's given to the Ga atom, along the outward normal.", "series": "Other records change the material, its ending, the modifier, its coverage, the kicked atoms or the angle.", "method": "Born–Oppenheimer molecular dynamics in plane-wave PAW DFT, with r²SCAN in VASP, a cutoff of 400 eV and no dipole correction. It has a shifted 2×2 mesh, Gaussian smearing of 0.08 eV, whose free energy it follows, and the PAW files As, Ga_d and In_d.", "search": "The kicked atoms are given one common velocity, and the rest start still, at 0 K. Velocity Verlet moves them on VASP's forces, with no thermostat and a time step that keeps each move under about 0.1 Å. As bonds stretch, the electrons are solved again from spin-polarised starts, and a lower state is taken. A trial near the threshold then goes back to about where that state became the lower. The energy that it still gains is added to the outward motion of the kicked atoms and their ligands. A trial ends once the leading atom has turned back, or has come clear, with whatever it carries, by 2.5 Å more than the covalent radii's sum and at least 4 Å, or by 0.8 Å less once it's over the whole slab and pulled by under 0.2 eV/Å. One that does neither in 1.6 ps or 700 steps, or that nears the slab's next image, counts as not leaving. One that is clear counts as leaving if it has energy to spare. That is its kinetic energy along the normal, less the binding that remains and the numerical drift of the total energy, of which a hot molecule, or one with atoms that weren't kicked, is charged only its rise's share. The binding comes from the slab and the fragment calculated apart, each neutral and as it stands. Kicks are tried until one that takes it off and one that doesn't lie within 6%. That assumes that a stronger kick never does less, which can fail where the atom runs into others or can take them with it. Where that seemed likely, a weaker kick was tried too.", "limits": "This is one site and one direction, and counts only the first flight. What leaves is taken to be neutral, and the electrons stay in their lowest state that was found. Their total spin is free to change, which a real flight may be too quick for, and would then cost more. There are no vibrations, which would spread the threshold, and no spin–orbit coupling, which would lower it for a heavy open-shell atom. It isn't the ion energy at which sputtering begins, since an ion passes on only part of its energy, and that has to be turned outwards.", "check_against_measurements": "Three thresholds in r²SCAN were checked against electron-beam damage. A threshold's largest part is the energy to free an atom, which was checked by 24 elements' cohesive energies, without zero-point or spin–orbit terms. In r²SCAN those are a mean of 0.36 eV (6%) off, and the differences between elements 0.51 eV (25%), of which 94% have the right sign. The three thresholds meet the marks that were set beforehand, and those differences miss theirs, of 20%. Neither check has a surface of this sort, so it's unchecked.", "slab": "Ga₁₅In₁₅As₃₀, over 146 Å². The slab was cut from the bulk crystal, with 5 atomic layers and a bare, relaxed back. The lowest 2 are held. The alloy is modelled as ordered, with alternate cube planes of In and Ga, so that the two alternate along the face's chains. Its lattice is r²SCAN+rVV10's, from our DFT code. Its free atoms were relaxed in r²SCAN in VASP, to a largest force of 0.04 eV/Å.", "threshold_in_r²SCAN": {"eV": 6.37, "between_eV": [6.041, 6.373], "found": "where the spare energy vanishes, by interpolation", "the_Ga_leaves_just_above_it_as": "Ga", "ratio_to_the_frozen_removal_energy": 1.09}, "the_kicked_atoms": {"about": "In r²SCAN, before the kick. Bonds are judged by distance, up to 1.25 times the covalent radii's sum, but none is counted between a compound's cations, and only one for an H on a non-metal. Bader's charges scatter by about 0.1 e between like atoms.", "kicked_mass_Da": 69.7, "depth_of_the_Ga_under_the_highest_atom_Å": 0.84, "bonds_to_the_rest_Å": {"Ga–As": [2.43, 2.43, 2.44]}, "Bader_charges_e": {"the_kicked_Ga": 0.64, "mean_of_the_atoms_that_hold_it": {"As": -0.67}}, "the_slab's_gap_on_these_k_points_eV": 1.65}, "frozen_removal_energy": {"about": "The energy to take the kicked atoms far away with every atom frozen, theirs and the slab's, as single points on the r²SCAN structure. The slab and the free atoms are each neutral, and each the lowest that a few starting spins led to. The other methods start from r²SCAN's electronic states, and only rVV10 has long-range dispersion. Nothing relaxes, so it's more than a desorption energy.", "eV": {"r²SCAN": 5.85, "r²SCAN+rVV10": 6.04, "PBEsol": 6.08, "RPBE": 4.95, "HSE06": 5.82}, "the_methods": "agree that it costs energy", "spread_eV": 1.12, "spread_%_of_r²SCAN's": 19.2, "moments_in_r²SCAN_μB": {"free Ga": 1, "the slab that is left": 1.0}}, "trials_in_r²SCAN": [{"kick_eV": 6.041, "outcome": "Ga comes clear, but would fall back", "after_fs": 237, "steps_calculated": 61, "highest_rise_Å": 5.16, "kinetic_energy_along_the_normal_eV": 0.38, "binding_that_remains_eV": 0.7, "spare_eV": -0.34, "gained_by_changes_of_spin_state_eV": 0.02, "drift_of_the_total_energy_%_of_the_kick": 0.3}, {"kick_eV": 6.373, "outcome": "Ga leaves", "after_fs": 211, "steps_calculated": 59, "highest_rise_Å": 5.18, "kinetic_energy_along_the_normal_eV": 0.73, "binding_that_remains_eV": 0.71, "spare_eV": 0.0, "gained_by_changes_of_spin_state_eV": 0.03, "drift_of_the_total_energy_%_of_the_kick": 0.4}, {"kick_eV": 6.724, "outcome": "Ga leaves", "after_fs": 186, "steps_calculated": 58, "highest_rise_Å": 5.12, "kinetic_energy_along_the_normal_eV": 1.13, "binding_that_remains_eV": 0.74, "spare_eV": 0.38, "gained_by_changes_of_spin_state_eV": 0.03, "drift_of_the_total_energy_%_of_the_kick": 0.2}, {"kick_eV": 8.49, "outcome": "Ga leaves", "after_fs": 142, "steps_calculated": 58, "highest_rise_Å": 5.15, "kinetic_energy_along_the_normal_eV": 2.94, "binding_that_remains_eV": 0.73, "spare_eV": 2.19, "gained_by_changes_of_spin_state_eV": 0.06, "drift_of_the_total_energy_%_of_the_kick": 0.2}], "the_slowest_flight_that_left": {"about": "In r²SCAN, after the kick of 6.373 eV. The rise, the kinetic energy and the pull are along the normal, for the centre of mass of the kicked atoms with any ligands that hung on them, less any that have broken away. Their moment is that within the PAW spheres, which hold only part of it.", "columns": ["fs", "rise_Å", "kinetic_energy_eV", "the_cell's_potential_energy_eV", "pull_back_eV_per_Å", "moment_μB"], "rows": [[13.94, 0.57, 5.64, 0.71, 2.14, 0.0], [25.76, 1.02, 4.6, 1.64, 2.43, 0.0], [41.8, 1.55, 3.49, 2.58, 1.22, 0.17], [59.58, 2.08, 3.11, 2.89, 0.61, 0.0], [75.15, 2.53, 2.8, 3.23, 0.83, 0.0], [95.26, 3.06, 2.3, 3.75, 1.02, 0.0], [113.87, 3.51, 1.83, 4.21, 1.06, 0.0], [139.46, 4.04, 1.33, 4.77, 0.87, 0.0], [169.72, 4.57, 0.94, 5.21, 0.49, 0.09], [198.54, 5.01, 0.77, 5.4, 0.29, 0.13]], "hardest_pull_eV_per_Å": 2.43, "at_a_rise_of_Å": 1.11, "as_Ga_comes_clear": {"angle_from_the_normal_deg": 10, "kinetic_energy_of_its_sideways_motion_eV": 0.02, "kinetic_energy_of_the_slab_eV": 0.21, "largest_move_of_an_atom_of_the_slab_Å": 0.67}}, "least_energy_of_a_particle_that_could_give_the_kick": {"about": "By the kinematics of one elastic head-on collision, from the r²SCAN threshold. They hold only for one direct hit from behind the atom, as by an electron that has crossed a thin foil, and aren't thresholds for a plasma's ions.", "an_ion_eV": {"He": 31.0, "Ne": 9.15, "Ar": 6.88, "Kr": 6.42, "Xe": 7.03}, "an_electron_keV": 173.0}, "tests_of_the_method": {"The frozen removal energy in r²SCAN on a Γ-centred 3×3 mesh": {"eV": 5.84, "difference_eV": -0.01, "difference_%": -0.2}}, "structure": {"about": "In Å, with atoms counted from 0.", "cell": [[10.16, 0.0, 0.0], [-0.061, 14.347, 0.0], [0.0, 0.0, 23.0]], "symbols": ["As", "As", "As", "In", "In", "In", "Ga", "Ga", "Ga", "As", "As", "As", "As", "As", "As", "In", "In", "In", "Ga", "Ga", "Ga", "As", "As", "As", "As", "As", "As", "In", "In", "In", "Ga", "Ga", "Ga", "As", "As", "As", "As", "As", "As", "In", "In", "In", "Ga", "Ga", "Ga", "As", "As", "As", "As", "As", "As", "In", "In", "In", "Ga", "Ga", "Ga", "As", "As", "As"], "positions": [[9.29, 2.441, 2.0], [2.495, 7.223, 2.001], [5.863, 12.005, 2.002], [0.324, 0.246, 2.726], [3.692, 5.027, 2.726], [7.057, 9.808, 2.729], [7.025, 2.679, 2.833], [0.23, 7.46, 2.834], [3.598, 12.243, 2.835], [6.235, 4.884, 2.186], [9.6, 9.665, 2.185], [2.868, 0.101, 2.187], [9.26, 5.927, 4.338], [2.467, 10.711, 4.339], [5.894, 1.146, 4.337], [0.028, 3.471, 4.278], [3.393, 8.253, 4.278], [6.761, 13.036, 4.279], [6.785, 5.884, 4.382], [-0.008, 10.668, 4.379], [3.418, 1.102, 4.382], [6.013, 8.226, 4.495], [9.381, 13.01, 4.493], [2.648, 3.445, 4.492], [9.305, 9.553, 6.452], [2.503, 14.337, 6.452], [5.932, 4.77, 6.451], [0.051, 7.089, 6.49], [3.41, 11.871, 6.498], [6.849, 2.306, 6.493], [6.819, 9.469, 6.491], [0.017, 14.256, 6.494], [3.444, 4.689, 6.494], [6.042, 11.833, 6.543], [9.476, 2.279, 6.552], [2.679, 7.056, 6.544], [9.275, 13.09, 8.499], [2.54, 3.534, 8.503], [5.911, 8.31, 8.497], [0.023, 10.635, 8.724], [3.441, 1.072, 8.718], [6.807, 5.849, 8.721], [6.809, 13.014, 8.605], [0.075, 3.463, 8.622], [3.443, 8.238, 8.606], [6.069, 1.013, 8.644], [9.434, 5.804, 8.645], [2.649, 10.587, 8.657], [9.468, 2.603, 10.817], [2.673, 7.394, 10.807], [6.052, 12.172, 10.811], [0.3, 0.252, 10.285], [3.669, 5.047, 10.286], [7.033, 9.819, 10.286], [7.123, 2.589, 10.164], [0.329, 7.381, 10.158], [3.701, 12.165, 10.181], [6.142, 4.646, 10.998], [9.509, 9.432, 11.0], [2.715, 14.224, 11.0]], "held_atoms": [0, 1, 2, 3, 4, 5, 6, 7, 8, 9, 10, 11, 12, 13, 14, 15, 16, 17, 18, 19, 20, 21, 22, 23], "kicked_atoms": [54], "direction_of_the_kick": [0, 0, 1], "moves_of_over_0.2_Å_by_the_end_of_the_trial_at_6.373_eV": {"In 29": [-0.13, -0.21, 0.24], "In 40": [0.32, -0.06, 0.02], "Ga 42": [-0.12, 0.27, 0.09], "As 45": [0.24, 0.29, 0.56], "Ga 54": [0.15, -0.13, 5.18], "As 57": [-0.19, 0.22, 0.19]}}, "run_times": ["r²SCAN relaxation in VASP (60 atoms): 1,034 s on 32 vCPUs (AMD EPYC).", "single point in VASP (r²SCAN), 8 runs (59 to 60 atoms): 151 to 1,550 s each on 32 vCPUs (AMD EPYC, Intel Xeon).", "single points of a free atom or molecule in VASP, in several spin states (r²SCAN) (1 atoms): 47 s on 16 vCPUs (AMD EPYC).", "a leg of a r²SCAN trajectory in VASP, 13 runs (60 atoms): 3,516 to 5,952 s each on 32 vCPUs (AMD EPYC, Intel Xeon).", "single points in VASP (r²SCAN, r²SCAN+rVV10, PBEsol, RPBE), 2 runs (59 to 60 atoms): 332 to 1,789 s each on 32 vCPUs (AMD EPYC).", "single points of a free atom or molecule in VASP, in several spin states (r²SCAN, r²SCAN+rVV10, PBEsol, RPBE) (1 atoms): 77 s on 16 vCPUs (AMD EPYC).", "r²SCAN single point in VASP, with Bader's charges by critic2 (60 atoms): 187 s on 32 vCPUs (AMD EPYC).", "single points in VASP (r²SCAN, HSE06), 2 runs (59 to 60 atoms): 4,083 to 5,589 s each on 32 vCPUs (AMD EPYC, Intel Xeon).", "single points of a free atom or molecule in VASP, in several spin states (r²SCAN, HSE06) (1 atoms): 73 s on 16 vCPUs (AMD EPYC)."]}